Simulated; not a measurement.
{"formula": "CsP4H7", "space_group": "P1", "property": "spin–orbit splittings at the band edges", "method": {"name": "r²SCAN with spin–orbit coupling", "program": "dft", "known_error": "In our tests on 11 semiconductors with no atom heavier than tellurium, r²SCAN's split-off energies were typically 5% under the measured ones (in Carrier and Wei, arXiv:cond-mat/0403409), while its gaps are usually too narrow, and its spin splittings have had only one test against measurement (Sakano et al., arXiv:1205.3005)."}, "notes": ["The bands, and so the gap, were made self-consistent with spin–orbit coupling, with no atom moved.", "Coordinates of k are in the reciprocal axes of the conventional cell.", "The remaining notes are on the crystal's structure and ground state.", "The gap in r²SCAN is typically 20 to 30% too narrow, by our tests."], "structure": {"cell": {"a": 5.982, "b": 6.153, "c": 7.01, "alpha": 111.19, "beta": 96.48, "gamma": 113.25}, "sites": [["Cs", "1a", 0, 0, 0], ["P", "1a", 0.2848, 0.2073, 0.5927], ["P", "1a", 0.2779, 0.5678, 0.7899], ["P", "1a", 0.6261, 0.7619, 0.4448], ["P", "1a", 0.7401, 0.4873, 0.2299], ["H", "1a", 0.0702, 0.4753, 0.8737], ["H", "1a", 0.129, 0.6067, 0.6436], ["H", "1a", 0.364, 0.6434, 0.3317], ["H", "1a", 0.5553, 0.3246, 0.6743], ["H", "1a", 0.5471, 0.3715, 0.0317], ["H", "1a", 0.6085, 0.2829, 0.2878], ["H", "1a", 0.7057, 0.9451, 0.3572]], "relaxed_in": "r²SCAN", "starting_structure": "a calculated one from the Alexandria database"}, "values": {"r²SCAN_gap_without_the_coupling_eV": 2.26, "r²SCAN_gap_with_the_coupling_eV": 2.25, "valence_top_at": "zone-boundary point k = (0, 0.5, −0.5)", "conduction_bottom_at": "near k = (−0.23, 0.32, 0.22)", "valence_spin_splitting_meV": 0, "valence_spin_splitting_coefficient_α_eV_Å": "under 0.05", "conduction_spin_splitting_meV": 3}, "ground_state": {"method": "r²SCAN", "program": "dft", "energy_above_hull_meV_per_atom": 40, "magnetic_order": "none"}, "notes_on_the_results": {"notes": ["Without the coupling, neither edge is a threefold level that lies clear of the other bands, so no split-off energy is given.", "Spins at the valence edge: the band's two branches lie within 1 meV of each other. Near the zone-boundary point k = (0, 0.5, −0.5) they have no splitting that is linear in k, or one with a coefficient under 0.05 eV Å. The fit gives about 0.016, which is too small to be resolved here.", "Spins at the conduction edge: the band's two branches lie 3.0 meV apart. The edge is a valley away from the k-points at which time reversal makes them meet, so it has no linear coefficient."]}, "run_times": {"this_property": ["r²SCAN+SOC single point with band energies (12 atoms, 48 k-points, with a search for the band edges over many further k-points): 21 s on 16 vCPUs (Intel Xeon)."]}}